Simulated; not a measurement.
{"formula": "Bi2O2(SO4)", "space_group": "C2/c", "property": "point defect", "of": {"defect": "F on O's site", "site": ["O", "8f", 0.248, 0.4735, 0.622]}, "method": {"name": "DD-RSH-CAM supercell at one k-point, with the atoms held where r²SCAN left them after a search in PBEsol, and corrected for its size", "program": "VASP 6.6.1, with our DFT code for the band gap and the permittivities, and pydefect 0.10.1 for the correction", "known_error": "Seventeen donors' levels were 0.19 eV from measured ones on average, but the six deeper than 0.1 eV were 0.4 off and the worst 1.7."}, "notes": ["VASP then ran DD-RSH-CAM on four of the defect's structures and on the perfect cell, with the atoms held. Those are the states that were stable in r²SCAN or might become so, and the hybrid hasn't tested any other charge. The valence-band top is the perfect cell's highest level, moved by r²SCAN's step from its k-point to the true top, and the gap of 4.8 eV is DD-RSH-CAM's by our DFT code. These values leave out spin–orbit coupling, which narrows the ground state's gap by 0.65 eV. DD-RSH-CAM's share of exact exchange falls from 100% at short range to 21% at long range, which is the inverse of the crystal's electronic permittivity, and is half way between at 0.4 Å.", "Only the nearest neighbours are listed, so longer bonds may be left out.", "In our tests on nine oxides of Zn, Cd or main-group metals, DD-RSH-CAM's gap was always wider than the measured one, by 0.7 eV on average. So this gap may be too wide, and levels may lie nearer one edge or both than is given.", "The remaining notes are on the crystal's structure and ground state.", "With spin–orbit coupling a gap in r²SCAN is usually too narrow, so it needn't be nearer the real one than the gap without."], "structure": {"cell": {"a": 14.227, "b": 4.229, "c": 8.191, "beta": 106.66}, "sites": [["Bi", "8f", 0.1678, -0.0115, 0.0833], ["S", "4e", 0, 0.4499, 0.25], ["O", "8f", 0.0084, 0.246, 0.4006], ["O", "8f", 0.09, 0.3561, 0.7826], ["O", "8f", 0.248, 0.4735, 0.622]], "relaxed_in": "r²SCAN", "starting_structure": "a calculated one from the Open Quantum Materials Database"}, "values": {"host_band_gap_eV": 4.8, "stable_charges": [1, -1], "transition_levels": [{"charges": "+1/-1", "above_valence_band_eV": 3.96, "below_conduction_band_eV": 0.85}]}, "ground_state": {"method": "r²SCAN", "program": "our DFT code", "energy_above_hull_meV_per_atom": 0, "magnetic_order": "none"}, "notes_on_the_results": {"notes": ["Charges from +1 to −1 were calculated, in a supercell of 90 atoms whose images lie 9.5 Å apart. There, at one mean-value k-point, away from Γ, VASP relaxed eleven defect structures with PBEsol, and then, with r²SCAN, the best at each charge that the defect held. A relaxation stops, often at its first step in the second functional, once it is predicted to gain under 4 meV more in the first or 8 meV in the second, and that gain is counted. One that runs out of steps may have up to 50 meV left. The size correction (after Kumagai and Oba) uses a static permittivity of 23 to 59 by axis. Of three sites it is on the one that is lowest at a charge of +1, by 1.29 and 1.42 eV in PBEsol. Its other charges were started only there, and on another site its levels may differ.", "As the Fermi level rises through the gap, the defect's charge goes from +1 to −1. (+1/−1) lies 3.96 eV above the valence-band top and 0.85 eV below the conduction-band bottom. It takes more than one electron at once (negative U), and there the charge 0 lies 0.17 eV higher.", "Counting from the valence-band top, the study from r²SCAN's energies, in HSE06's gap of 4.0 eV, has (+1/0) at 3.33 eV; (0/−1) unsettled at 3.90 eV. That puts (+1/0) 0.70 eV below HSE06's conduction-band bottom. That study's energy at a charge of 0 isn't plain r²SCAN's, whose self-interaction tends to spread a carrier. The trapped electron's energy is taken from its orbital, as calculated in the same structure without that carrier.", "At a charge of +1, it has 4 Bi at 2.41 to 2.62 Å and 4 O at 2.74 to 2.94 Å, where O had 4 Bi at 2.24 to 2.52 Å and 4 O at 2.74 to 2.97 Å. At a charge of −1, it has 3 Bi at 2.24 to 2.53 Å and 2 O at 2.57 to 2.61 Å, where O had 4 Bi at 2.24 to 2.52 Å (of which 1 Bi is now 2.92 Å away), and lies 0.9 Å off the site.", "With self-interaction taken out, the study in r²SCAN traps an electron 0.70 eV from the conduction-band bottom, at a charge of 0. Methods can differ by half an eV or more on such a carrier, even on one structure.", "The remaining notes are on the crystal's structure and ground state.", "Without spin–orbit coupling, a wide gap in r²SCAN of an oxide of Bi is typically within about 10% of the measured edge of absorption."]}, "run_times": {"this_property": ["Our DFT code, r²SCAN DFPT permittivity and Born charges with their ground state (18 atoms, 36 k-points, further k-points of its own for the field's response): 16 s on 16 vCPUs (AMD EPYC).", "Our DFT code, RPA@r²SCAN dielectric matrix at one q-point with its ground state (18 atoms, 3 k-points, 985 empty bands, 150 eV screening cutoff): 20 s on 16 vCPUs (AMD EPYC).", "Our DFT code, DD-RSH-CAM single point (18 atoms, 25 k-points): 46 s on 16 vCPUs (AMD EPYC).", "Our DFT code, DD-RSH-CAM's screened stand-in single point with band energies (18 atoms, 25 k-points, bands at 5 k-points): 92 s on 16 vCPUs (AMD EPYC).", "Our DFT code, r²SCAN single point (18 atoms, 36 k-points): 14 s on 4 vCPUs (Intel Xeon Platinum 8259CL).", "Our DFT code, HSE06 single point with band energies (18 atoms, 25 k-points, bands at 5 k-points): 57 s on 16 vCPUs (AMD EPYC).", "Our DFT code, r²SCAN single point with band energies (18 atoms, 80 k-points, bands at 4 k-points): 14 s on 4 vCPUs (AMD EPYC).", "Our DFT code, r²SCAN DFPT Γ-point phonons, permittivity and Born charges with their ground state (18 atoms, 36 k-points, further k-points of its own for the field's response): 30 s on 16 vCPUs (AMD EPYC).", "Our DFT code, r²SCAN DFPT Γ-point phonons with their ground state (18 atoms, 144 k-points): 60 s on 16 vCPUs (AMD EPYC).", "pydefect, finite-size charge corrections, 20 runs: 2 to 4 s each on 4 vCPUs, summing to 59 s.", "Its runs, timed or not, include those on the perfect crystal, and the semilocal search for the defect's structures."]}}